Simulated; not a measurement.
{"material": "amorphous Si₇₂Al₂₂Ca₆ oxynitride with 70% N", "family": "silicate glasses and oxynitrides", "design": {"base": "Si", "second": "Al", "second_percent": 22, "third": "Ca", "third_percent": 6, "fourth": null, "fourth_percent": 0, "nitrogen": 70}, "nominal_atomic_percent": {"Al": 9.34, "Ca": 2.55, "N": 40.28, "O": 17.26, "Si": 30.57}, "method": "One cell of this glass, which learned potentials quenched from the melt and DFT then relaxed. One cell's values scatter about the glass's. Springs kept the hot anions from pairing. So fast a quench leaves more disorder than a real glass has, and the composition may really crystallise or unmix. VASP then calculated the cells in r²SCAN+rVV10 at one k-point, without spin. A cell counts as relaxed if no force is over 0.15 eV/Å. A learned potential proposes how the ions follow a strain or a field, and directions in which it slides are pinned. That can leave one cell's modulus a fifth too high. The moduli are Voigt's averages, an upper bound. Neighbours are counted within 1.32 times the cation's usual distance to its three nearest anions, and their means are over the cations. The mean bond length averages each kind of bond's median. The formation energy is from the elements' crystals and molecules, whose runs had their own cutoff and k-meshes, with no correction. The electrons' responses are plain r²SCAN's. The spectrum is of independent electrons on a finer mesh, with the empty bands raised by HSE06's shift. Tauc's line is fitted where α is 30,000 to 200,000 per cm, and no gap is given where it ends well below the cells' lowest transitions. The index is at 633 nm, from ε∞ in a finite field, with that spectrum's dispersion.", "check_against_measurements": {"summary": "Against measurements on dense films and bulk glasses of oxides and oxynitrides, this method's mean error, and its root-mean-square error in a change, were: density 1% low and 5% (45 cases); Young's modulus 18% low and 21% (29 cases); index 1% high and 3% (34 cases); dielectric constant κ 3% low and 37% (76 cases); Tauc gap 13% low and 23% (31 cases, and 1 with no value). Over amorphous materials of all sorts, they were 1% high and 2% for 50 bond lengths, and 1% high and 13% for 53 coordination numbers. No formation energy or thermal conductivity was compared.", "properties": {"density": {"bar": "met", "least_change_taken_as_resolved": "12%"}, "Young's modulus": {"bar": "missed, with an error in a change of 21% (23% among films), against a bar of 11% and 64% for predicting no change", "least_change_taken_as_resolved": "26%"}, "refractive index": {"bar": "missed, with an error in a change of 4.1% among films, against a bar of 3.5% and 19% for predicting no change", "least_change_taken_as_resolved": "7%"}, "dielectric constant κ": {"bar": "missed, with an error in a change of 37% (45% among films), against a bar of 15% and 90% for predicting no change", "least_change_taken_as_resolved": "45%"}, "Tauc gap": {"bar": "missed, with an error in a change of 23%, against a bar of 9% and 39% for predicting no change", "least_change_taken_as_resolved": "26%"}, "mean bond length": {"bar": "missed, with an error in a change of 2.7% among films, against a bar of 2% and 22% for predicting no change", "least_change_taken_as_resolved": "4%"}, "mean coordination number": {"bar": "missed, with an error in a change of 13% (15% among films), against a bar of 10% and 69% for predicting no change", "least_change_taken_as_resolved": "17%"}}}, "atoms_in_the_cell": {"Al": 9, "Ca": 3, "N": 39, "O": 18, "Si": 30}, "density_g_per_cm3": 2.876, "youngs_modulus_gpa": 177.041, "mean_coordination": 4.286, "mean_bond_length_angstrom": 1.858, "formation_energy_ev_per_atom": -1.736, "bulk_modulus_gpa": 120.272, "shear_modulus_gpa": 70.553, "failures": [], "structure_from_the_learned_potential": {"cubic_cell_side_angstrom": 10.571, "positions_angstrom": {"Al": [[6.308, 5.953, 7.794], [1.495, 7.849, 5.608], [7.018, 8.945, 7.574], [9.629, 9.594, 6.515], [6.401, 7.15, 5.124], [9.287, 6.939, 6.552], [0.669, 4.863, 5.638], [7.424, 1.405, 6.733], [5.192, 1.913, 3.854]], "Ca": [[8.71, 4.271, 3.152], [4.95, 9.358, 2.529], [9.968, 0.502, 9.447]], "N": [[6.803, 8.266, 1.48], [5.927, 3.67, 4.079], [10.222, 8.241, 5.293], [7.358, 7.227, 6.785], [0.461, 1.622, 4.219], [2.129, 4.556, 8.095], [4.109, 8.153, 9.928], [6.884, 4.572, 6.686], [7.869, 5.547, 1.315], [3.736, 10.531, 9.817], [5.966, 5.902, 9.641], [4.244, 6.433, 7.842], [2.552, 8.968, 1.498], [9.683, 8.498, 7.947], [3.174, 1.845, 7.767], [3.407, 1.831, 4.839], [1.466, 2.136, 9.524], [8.69, 2.493, 5.853], [1.486, 6.058, 1.91], [5.131, 9.146, 7.47], [4.636, 7.126, 5.471], [8.728, 9.955, 3.642], [0.266, 8.587, 2.425], [0.973, 2.935, 6.354], [6.732, 9.418, 9.412], [0.336, 3.33, 1.823], [6.538, 0.615, 3.598], [4.193, 3.988, 6.37], [2.425, 7.775, 3.986], [1.042, 9.448, 10.108], [5.753, 1.972, 6.153], [0.978, 6.964, 9.555], [2.237, 5.991, 5.812], [1.514, 4.115, 4.098], [0.371, 0.711, 1.41], [9.369, 5.193, 5.424], [7.773, 10.175, 6.294], [0.58, 4.689, 10.161], [5.423, 4.374, 1.438]], "O": [[3.953, 5.524, 3.413], [7.919, 1.645, 8.424], [4.137, 2.602, 10.256], [9.519, 2.573, 10.175], [6.438, 6.234, 3.45], [6.38, 8.721, 4.393], [9.003, 4.061, 8.08], [8.824, 1.936, 2.647], [7.835, 0.109, 1.009], [7.146, 3.61, 10.054], [3.209, 5.746, 10.45], [9.171, 8.688, 10.494], [2.559, 8.538, 6.801], [8.701, 7.218, 3.29], [4.626, 1.821, 2.172], [2.854, 3.672, 1.701], [10.419, 0.549, 6.768], [0.08, 5.964, 7.29]], "Si": [[1.611, 5.928, 0.222], [3.198, 1.537, 9.458], [1.865, 2.558, 4.717], [5.019, 9.433, 9.155], [4.371, 6.507, 9.603], [4.285, 3.081, 1.226], [10.455, 8.289, 9.435], [8.319, 3.028, 9.159], [3.372, 6.498, 4.569], [4.087, 7.974, 6.878], [9.65, 8.519, 3.627], [1.604, 4.367, 2.46], [1.802, 2.876, 7.922], [5.427, 4.918, 3.06], [8.536, 4.12, 6.441], [5.786, 3.71, 5.788], [1.74, 7.707, 2.48], [4.068, 2.198, 6.391], [7.958, 0.538, 2.579], [7.294, 10.015, 4.633], [2.789, 9.168, 10.358], [6.656, 4.935, 0.323], [0.438, 3.09, 0.084], [0.781, 5.492, 8.649], [10.264, 1.836, 5.776], [3.264, 5.235, 7.021], [7.6, 9.159, 0.294], [10.507, 1.79, 2.579], [7.514, 6.929, 2.167], [0.888, 9.741, 1.309]]}}, "structure_relaxed_by_dft": {"cubic_cell_side_angstrom": 10.561, "positions_angstrom": {"Al": [[6.298, 5.939, 7.783], [1.498, 7.851, 5.604], [7.024, 8.925, 7.567], [9.628, 9.581, 6.517], [6.393, 7.153, 5.111], [9.278, 6.921, 6.544], [0.677, 4.851, 5.643], [7.418, 1.397, 6.73], [5.175, 1.912, 3.852]], "Ca": [[8.731, 4.295, 3.157], [4.954, 9.358, 2.541], [9.909, 0.482, 9.501]], "N": [[6.79, 8.265, 1.483], [5.928, 3.669, 4.082], [10.215, 8.235, 5.284], [7.35, 7.213, 6.77], [0.449, 1.613, 4.206], [2.116, 4.543, 8.079], [4.101, 8.151, 9.902], [6.892, 4.541, 6.708], [7.869, 5.547, 1.314], [3.741, 10.53, 9.804], [5.963, 5.909, 9.632], [4.238, 6.419, 7.833], [2.552, 8.972, 1.495], [9.664, 8.477, 7.94], [3.164, 1.834, 7.751], [3.398, 1.827, 4.826], [1.465, 2.131, 9.52], [8.677, 2.484, 5.836], [1.483, 6.057, 1.918], [5.137, 9.14, 7.455], [4.632, 7.118, 5.463], [8.716, 9.95, 3.628], [0.269, 8.588, 2.424], [0.965, 2.923, 6.343], [6.732, 9.411, 9.397], [0.333, 3.326, 1.832], [6.526, 0.617, 3.593], [4.197, 3.974, 6.379], [2.427, 7.771, 3.983], [1.047, 9.446, 10.092], [5.746, 1.958, 6.145], [0.959, 6.955, 9.559], [2.232, 5.989, 5.809], [1.534, 4.109, 4.102], [0.34, 0.713, 1.387], [9.368, 5.191, 5.417], [7.777, 10.161, 6.289], [0.582, 4.673, 10.157], [5.421, 4.374, 1.431]], "O": [[3.954, 5.518, 3.408], [7.91, 1.634, 8.42], [4.135, 2.616, 10.229], [9.508, 2.567, 10.176], [6.435, 6.234, 3.446], [6.376, 8.722, 4.386], [9.033, 4.031, 8.065], [8.799, 1.95, 2.638], [7.826, 0.119, 0.996], [7.142, 3.619, 10.03], [3.203, 5.748, 10.441], [9.167, 8.696, 10.494], [2.557, 8.538, 6.8], [8.697, 7.212, 3.289], [4.618, 1.824, 2.164], [2.84, 3.664, 1.683], [10.412, 0.544, 6.761], [0.072, 5.956, 7.297]], "Si": [[1.602, 5.922, 0.233], [3.195, 1.541, 9.439], [1.855, 2.545, 4.703], [5.019, 9.432, 9.139], [4.365, 6.504, 9.593], [4.282, 3.086, 1.214], [10.446, 8.286, 9.427], [8.318, 3.021, 9.151], [3.368, 6.491, 4.564], [4.086, 7.97, 6.87], [9.644, 8.518, 3.624], [1.605, 4.365, 2.467], [1.795, 2.865, 7.911], [5.43, 4.908, 3.057], [8.539, 4.107, 6.429], [5.79, 3.702, 5.794], [1.744, 7.712, 2.479], [4.061, 2.185, 6.377], [7.941, 0.544, 2.57], [7.292, 10.014, 4.629], [2.793, 9.17, 10.348], [6.654, 4.94, 0.319], [0.443, 3.076, 0.097], [0.78, 5.482, 8.651], [10.246, 1.824, 5.765], [3.257, 5.223, 7.013], [7.586, 9.152, 0.292], [10.481, 1.79, 2.569], [7.504, 6.927, 2.169], [0.883, 9.735, 1.303]]}}, "run_times": ["melt and quench on the learned potential PET-MAD-S 1.6 (with VASP's single points, to correct its pressure), 6 runs (97 to 101 atoms): 5,475 to 7,598 s each on 4 vCPUs (AMD EPYC).", "r²SCAN+rVV10 relaxation in VASP, 6 runs (97 to 101 atoms): 233 to 473 s each on 16 vCPUs (AMD EPYC).", "r²SCAN response to a field in VASP, 4 runs (97 to 101 atoms): 727 to 1,452 s each on 16 vCPUs (AMD EPYC).", "r²SCAN+rVV10 force constants in VASP, 4 runs (97 to 101 atoms): 351 to 708 s each on 16 vCPUs (AMD EPYC).", "r²SCAN+rVV10 elastic constants in VASP, 6 runs (97 to 101 atoms): 452 to 897 s each on 16 vCPUs (AMD EPYC, Intel Xeon).", "HSE06 levels in VASP, 4 runs (97 to 101 atoms): 86 to 146 s each on 16 vCPUs (AMD EPYC).", "r²SCAN optical spectrum in VASP, 4 runs (97 to 101 atoms): 340 to 694 s each on 16 vCPUs (AMD EPYC)."]}